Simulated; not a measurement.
{"material": "amorphous Zn₅₄Ga₄₆ oxide", "nominal_atomic_percent": {"Ga": 20.63, "O": 55.16, "Zn": 24.22}, "how_its_cells_were_made": "The learned potential PET-MAD-S 1.6 cooled 6 melts of about 97 atoms (starting temperature 2800 to 3300 K) at 63 to 180 K/ps, with its pressure corrected to DFT's, to 45% of their starting temperature, and then to 300 K in a few ps. VASP, in r²SCAN+rVV10 without spin, then relaxed each glass's atoms and volume at 0 K. Springs kept the hot anions from pairing. So fast a quench leaves more disorder than a real glass has, and the composition may really crystallise or unmix.", "cell": "Number 6 of 6. One cell's values scatter about the glass's.", "atoms_in_the_cell": {"Ga": 20, "O": 53, "Zn": 23}, "structure": {"method": "A learned potential's quench, last relaxed in r²SCAN+rVV10 by our DFT code.", "cubic_cell_side_angstrom": 10.574, "positions_angstrom": {"Ga": [[0.64, 9.25, 9.19], [2.23, 6.53, 7.96], [3.97, 7.41, 5.11], [5.83, 0.4, 0.9], [8.41, 9.63, 7.24], [8.84, 7.32, 5.09], [0.07, 0.76, 6.97], [0.38, 0.26, 1.37], [0.47, 2.55, 3.93], [3.21, 0.68, 10.22], [4.92, 0.67, 5.52], [6.38, 9.37, 3.86], [6.34, 7.74, 7.22], [5.12, 3.44, 6.37], [2.88, 9.46, 7.31], [4.49, 5.66, 1.41], [2.41, 0.29, 4.13], [1.08, 5.11, 1.56], [5.32, 2.56, 3.26], [9.23, 3.96, 10.27]], "O": [[3.15, 7.7, 6.77], [5.7, 4.94, 0.14], [7.9, 2.66, 9.71], [0.66, 5.87, 7.28], [4.05, 1.34, 3.95], [8.63, 2.76, 6.52], [9.48, 1.26, 0.92], [3.22, 5.11, 8.51], [9.19, 2.39, 3.8], [5.12, 1.55, 10.01], [2.75, 6.29, 4.34], [9.91, 7.99, 9.44], [2.23, 9.26, 3.28], [8.51, 4.25, 1.36], [1.41, 3.85, 2.9], [6.54, 9.62, 7.19], [8.32, 7.7, 6.96], [3.82, 10.04, 8.82], [5.25, 1.69, 6.99], [3.4, 10.28, 5.79], [4.73, 8.66, 3.99], [2.77, 5.37, 0.85], [0.23, 6.59, 2.07], [0.04, 7.49, 4.91], [2.51, 2.32, 10.52], [2.08, 7.9, 9.17], [6.61, 9.74, 2.07], [1.41, 10.36, 10.46], [0.77, 2.3, 7.75], [9.03, 4.82, 8.6], [9.32, 10.53, 5.91], [4.12, 3.69, 2.45], [9.45, 10.53, 8.5], [8.2, 5.66, 4.76], [4.6, 7.61, 0.89], [6.01, 4.45, 7.57], [6.84, 10.12, 10.06], [10.21, 9.22, 1.87], [5.64, 7.39, 8.88], [0.38, 4.0, 5.33], [0.44, 4.34, 10.55], [7.95, 7.36, 0.94], [1.13, 9.88, 7.5], [5.75, 5.9, 2.74], [6.53, 0.46, 4.66], [7.95, 8.48, 4.03], [1.22, 1.34, 5.22], [3.44, 3.75, 5.74], [6.42, 2.02, 1.86], [1.35, 1.23, 2.65], [5.6, 6.81, 5.83], [6.07, 3.48, 4.71], [4.04, 10.47, 1.14]], "Zn": [[8.39, 2.41, 2.03], [9.92, 7.42, 0.65], [6.49, 8.19, 0.0], [8.46, 0.74, 9.95], [3.84, 8.23, 9.84], [0.71, 8.12, 3.22], [2.01, 2.82, 6.41], [6.3, 5.5, 4.51], [3.81, 8.85, 2.22], [10.33, 3.92, 7.35], [8.89, 3.98, 5.0], [7.59, 3.48, 7.94], [7.29, 5.68, 1.6], [1.01, 5.88, 5.26], [9.61, 6.62, 8.17], [5.1, 5.46, 8.92], [8.16, 1.34, 5.21], [2.31, 4.07, 9.82], [6.1, 3.09, 0.02], [5.68, 0.36, 8.5], [3.13, 4.46, 3.94], [2.62, 2.59, 1.81], [8.37, 8.95, 2.13]]}}, "density": {"method": "The volume that VASP's r²SCAN+rVV10 gave after the learned potential's quench.", "known_error": "It was 4% from the measured density (root mean square) in 45 oxide glasses and dense films.", "g_per_cm3": 5.26}, "thermal_conductivity": {"method": "Calculated by the harmonic theory of Allen and Feldman, in r²SCAN+rVV10 without spin, by our plane-wave PAW DFT code. That relaxed the cell's atoms again at its volume, to 0.003 eV/Å, and found its force constants by perturbation theory, at 500 eV and Γ. They were interpolated to 4×4×4 wavevectors, with the long-ranged forces of the Born charges. A mode's diffusivity sums its couplings to the others by the heat flux, and we gave that sum's delta function a Gaussian's standard deviation of 1 meV, which is four spacings of the lower half of the modes. The modes have Bose–Einstein statistics, and the structure is frozen at every temperature. Anharmonicity, the long free paths of sound waves, any electrons' heat and a film's interfaces are left out.", "known_error": "It usually reads low, and it failed its check on films. For about 55 bulk oxide glasses at room temperature, it gave a median 0.8 of the measured value, and 0.65 to 1.1 for eight in ten. About a quarter of those were measured as diffusivities, which we multiplied by our own heat capacities. For 19 oxide and nitride films the median was 0.8 too, but that range was 0.5 to 1.6, and it predicted the changes between one laboratory's films no better than assuming none. In–Zn and In–Ga–Zn oxides read 0.45 to 0.75, and no oxide of Hf or Zr could be checked. Other temperatures are nearly unchecked, and the cold values can be much lower still, as Si₃N₄'s was at 100 K.", "at_300_k_w_per_m_k": 0.75, "along_x_y_and_z_at_300_k_w_per_m_k": [0.764, 0.753, 0.734], "by_temperature_w_per_m_k": {"100 K": 0.455, "150 K": 0.58, "200 K": 0.66, "250 K": 0.713, "300 K": 0.75, "400 K": 0.796, "500 K": 0.82, "600 K": 0.835}}, "dielectric_response": {"method": "Perturbation theory in r²SCAN+rVV10 by our DFT code, on a shifted 2×2×2 mesh, with the ions' part from the harmonic modes at Γ. One soft mode can dominate that part in a cell.", "known_error": "These weren't themselves checked against measurements. In 356 oxide cells both constants were a median 2% above those of a method in VASP, whose static constant erred by about 25% against measured oxides. That one was 1.6 to 1.8 times too high for five of nine films with much La or Zr, and only 0.4 to 0.6 of the four highest measured constants, those of Nb₂O₅, SrTa₂O₆, LaLuO₃ and a bismuth borate.", "electronic_dielectric_constant": 3.76, "static_dielectric_constant": 11.5, "mean_born_charges_e": {"Ga": 2.87, "O": -1.98, "Zn": 2.07}}, "notes_on_the_results": {"remarks": ["1 of the 6 melts showed Bragg peaks at first, and ended amorphous only when cooled again, faster."]}, "run_times": ["r²SCAN+rVV10 relaxation, perturbation theory with a field and Allen–Feldman sums in our DFT code (96 atoms): 568 s on 16 vCPUs (AMD EPYC)."]}